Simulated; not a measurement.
{"formula": "BiCrO3", "space_group": "Pnma", "property": "effective masses", "method": {"name": "r²SCAN+U without spin–orbit coupling or phonons, as the bare bands' conductivity masses, averaged over each edge's carriers at 300 K", "program": "The DFT code and BoltzTraP2 26.3.1", "known_error": "We have no test on magnets, whose masses depend strongly on the functional and the U."}, "notes": ["A carrier's mass is the harmonic mean over directions.", "The distance to the next band is the least at one k-point, among the states within 0.1 eV of the edge.", "Spin–orbit coupling on its heavy atoms can change the masses markedly.", "The moments are held in their order, which a real crystal may have lost at 300 K. Another order, even of nearly the same energy, can halve or double a heavy mass.", "These masses can depend strongly on the U, and with the same U two codes differed by a quarter in one of our tests. Real carriers in such a crystal may hop as small polarons, which are left out.", "Coordinates of k are in the reciprocal axes of the conventional cell.", "The remaining notes are on the crystal's structure and ground state.", "The measured crystal that matches it was made under high pressure, and may be only metastable at normal pressure.", "In our tests on oxides, the gap in r²SCAN with a U missed measured ones by 0.5 eV on average, and was about as often too wide as too narrow.", "With spin–orbit coupling a gap in r²SCAN+U is usually too narrow, so it needn't be nearer the real one than the gap without.", "r²SCAN+U can choose the wrong magnetic order, or give one to a crystal that really has none."], "values": {"electron_mass_mₑ": 0.67, "electron_masses_by_direction_mₑ": {"along a": 0.54, "along b": 0.61, "along c": 1.0}, "electron_density_of_states_mass_mₑ": 0.68, "effective_density_of_conduction_states_at_300_K_per_cm3": 1.4e+19, "conduction_bottom_at": "Γ", "distance_to_the_next_conduction_band_of_its_spin_eV": 0.0, "hole_mass_mₑ": 1.3, "hole_masses_by_direction_mₑ": {"along c": 0.95, "along b": 1.5, "along a": 1.7}, "hole_density_of_states_mass_mₑ": 1.7, "effective_density_of_valence_states_at_300_K_per_cm3": 5.7e+19, "valence_top_at": "zone-boundary point k = (0, 0.5, 0.5)", "distance_to_the_next_valence_band_of_its_spin_eV": 0.0}, "structure": {"cell": {"a": 5.574, "b": 7.741, "c": 5.405}, "sites": [["Bi", "4c", 0.0479, 0.25, 0.4921], ["Cr", "4a", 0, 0, 0], ["O", "4c", 0.4762, 0.25, 0.5879], ["O", "8d", 0.2034, 0.5426, 0.7002]], "relaxed_in": "r²SCAN+U (U = 1 eV on Cr)", "starting_structure": "a measured one from the Crystallography Open Database"}, "ground_state": {"method": "r²SCAN+U", "program": "dft", "energy_above_hull_meV_per_atom": 19, "magnetic_order": "antiferromagnetic"}, "run_times": {"this_property": ["r²SCAN+U single point with band energies, 6 runs (20 atoms, 180 k-points, spin-polarised): from 38 s (bands at 296 k-points) to 1.8 min (bands at 320 k-points) on 16 vCPUs, summing to 6.3 min.", "BoltzTraP2, band interpolation and Boltzmann transport (20 atoms, 16 bands, 634 irreducible k-points): 42 s on 4 vCPUs (AMD EPYC).", "Together these used 1.7 vCPU-hours."]}}